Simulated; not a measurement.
{"formula": "VPt9Zn2", "space_group": "P4/mmm", "property": "altermagnetism and spin splitting", "method": {"name": "r²SCAN", "program": "dft", "known_error": "Its classing of a given order agreed with a second analysis for all 137 antiferromagnets in our tests, so it is as sure as the calculated order and structure."}, "notes": ["In the calculated order, spins are opposed in all of the V–V pairs at 3.89 Å and in none at 5.50 Å. The real crystal's pattern can be another.", "The values leave out spin–orbit coupling.", "The remaining notes are on the crystal's structure and ground state.", "r²SCAN can give a metal moments that are too large, or that the real one lacks, and can choose the wrong order."], "caution": "The crystal's structure or ground state is in some doubt; see the notes after the results.", "structure": {"cell": {"a": 3.892, "c": 11.658}, "sites": [["V", "1a", 0, 0, 0], ["Pt", "1c", 0.5, 0.5, 0], ["Pt", "2e", 0, 0.5, 0.5], ["Pt", "2h", 0.5, 0.5, 0.3322], ["Pt", "4i", 0, 0.5, 0.1633], ["Zn", "2g", 0, 0, 0.3364]], "relaxed_in": "r²SCAN", "starting_structure": "a calculated one from the Alexandria database"}, "values": {"is_altermagnet": false, "largest_spin_moment_within_a_sphere_μB": 1.12}, "ground_state": {"method": "r²SCAN", "program": "dft", "energy_above_hull_meV_per_atom": 0, "magnetic_order": "antiferromagnetic", "kind_of_order_is_decided_in_this_method": false}, "notes_on_the_results": {"notes": ["It isn't an altermagnet, since a translation takes one spin's atoms to the other's, which makes the two spins' bands the same at every k-point. None of the orders that were searched is one.", "The remaining notes are on the crystal's structure and ground state.", "The magnetic order is undecided, since the lowest states are too close to rank with confidence."]}}